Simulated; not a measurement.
{"formula": "Ca2VIr3", "space_group": "P6_3/mmc", "property": "relaxed structure and formation energy", "method": {"name": "r²SCAN", "program": "dft", "known_error": "On alloys and other crystals with few anions or none in our tests, it missed measured formation enthalpies by 0.05 eV per atom and volumes by 1.5% on average. Its competing phases and elements may have used any of our builds. Put on one zero, their energies agreed within 0.13 meV per atom in nine of ten, but about one magnetic run in fifty ended in another state."}, "notes": ["A learned potential took the relaxation's first steps, and DFT finished it. No distortion of lower symmetry was looked for, except any that an order of spins or orbitals brings, so the crystal may be unstable against one.", "The values with spin–orbit coupling rest on a further run, with no atom moved. All the others leave it out.", "The hull is built from a list of measured and predicted phases of these elements, in the same method. Most of those were relaxed by a learned potential and then loosely by DFT, which in a few left the potential's cell as it was.", "In our tests the cohesive energies of 22 transition metals missed by 0.4 eV per atom on average, and a compound carries its elements' errors in proportion.", "The states at the Fermi level are averaged over about 0.1 eV.", "The formation energy is relative to fcc Ca, bcc V and fcc Ir.", "Our list of phases has no other structure of this formula, so none was compared."], "values": {"formation_energy_eV_per_atom": -0.54, "energy_above_hull_meV_per_atom": 0, "cohesive_energy_eV_per_atom": 5.57, "band_gap_eV": 0.0, "states_at_fermi_level_per_eV_per_atom": 0.61, "unenhanced_sommerfeld_coefficient_mJ_per_K2_per_mol_of_atoms": 1.44, "density_g_per_cm3": 11.19, "volume_Å3_per_atom": 17.51, "magnetic_order": "none", "list_of_orders": [{"order": "spins opposed in half of the V–V pairs at 3.96 Å and none at 5.54 Å (0.4 μB on V)", "energy_meV_per_magnetic_atom": -1.4}, {"order": "spins opposed in half of the V–V pairs at 3.96 Å and 2/3 at 5.54 Å (0.3 μB on V)", "energy_meV_per_magnetic_atom": -0.6}, {"order": "no moments", "energy_meV_per_magnetic_atom": 0}], "formation_energy_with_spin_orbit_eV_per_atom": -0.535, "band_gap_with_spin_orbit_eV": 0.0, "states_at_fermi_level_with_spin_orbit_per_eV_per_atom": 0.6, "dimensions_of_bonding": 3, "is_polar": false, "nearest_neighbours_Å": {"V–Ir": 2.56, "Ca–Ca": 2.87}, "neighbours": {"Ca": "4 Ca (1 at 2.87 and 3 at 3.38 Å), 9 Ir (3 at 2.97 and 6 at 3.12 Å) and 3 V at 3.24 Å", "V": "6 Ir at 2.56 Å and 6 Ca at 3.24 Å [icosahedron]", "Ir": "2 V at 2.56 Å, 4 Ir (2 at 2.72 and 2 at 2.82 Å) and 6 Ca (2 at 2.97 and 4 at 3.12 Å) [icosahedron]"}, "shortest_distances_of_other_pairs_Å": {"V–V": 3.96}, "lowest_mixture_of_other_formulas": [{"formula": "CaIr2", "space_group": "P6_3/mmc", "share_of_atoms": 0.583, "formation_energy_eV_per_atom": -0.545, "structure_is_by_analogy": true}, {"formula": "V3Ir", "space_group": "Pm-3n", "share_of_atoms": 0.222, "formation_energy_eV_per_atom": -0.563, "structure_is_from": "the Materials Project"}, {"formula": "Ca5Ir2", "space_group": "C2/c", "share_of_atoms": 0.194, "formation_energy_eV_per_atom": -0.347, "structure_is_from": "Alexandria"}], "energy_above_that_mixture_meV_per_atom": -29}, "structure": {"cell": {"a": 5.537, "c": 7.915}, "sites": [["Ca", "4f", "1/3", "2/3", 0.0687], ["V", "2a", 0, 0, 0], ["Ir", "6h", 0.8303, 0.6606, 0.25]], "relaxed_in": "r²SCAN", "before_relaxation": {"source": "a guess, made by putting other elements into another crystal's structure, and relaxing or resizing it with learned potentials", "space_group": "P6_3/mmc", "cell": {"a": 5.529, "c": 7.975}, "sites": [["Ca", "4f", "1/3", "2/3", 0.0693], ["V", "2a", 0, 0, 0], ["Ir", "6h", 0.8289, 0.6578, 0.25]]}}, "notes_on_the_results": {"notes": ["The relaxed crystal is itself among the listed phases, one built by analogy with a form of Ho₂VIr₃.", "No state is clearly lower than this one, of those found from eight collinear starts. The list's distances and energies, per V, are from rougher runs with fewer k-points, on the structure relaxed from parallel spins. With the two compared states relaxed and with the full k-points, the lowest of them lies 0.3 meV per V below this state, which is too little to count."]}, "run_times": {"relaxation_and_ground_state": ["The learned potential PET-OMat, first guess at the structure, which DFT may not use (12 atoms): 13 s on 4 vCPUs (AMD EPYC).", "r²SCAN single point, 11 runs (12 atoms): from 8 s (245 k-points, light settings) to 26 s (245 k-points, spin-polarised, light settings) on 4 vCPUs (AMD EPYC), summing to 2.7 min.", "r²SCAN single point, 6 runs (24 atoms, spin-polarised): from 20 s (120 k-points, light settings) to 78 s (324 k-points) on 16 vCPUs (AMD EPYC), summing to 4.9 min.", "r²SCAN relaxation, 3 runs (12 atoms): from 11 s (567 k-points, 4 steps) to 21 s (245 k-points, spin-polarised, 5 steps) on 16 vCPUs (AMD EPYC), summing to 47 s.", "r²SCAN single point with band energies (12 atoms, 245 k-points, bands at 109 k-points): 12 s on 16 vCPUs (AMD EPYC).", "r²SCAN single point with density of states (12 atoms, 108 k-points, 864-point k-mesh for the density of states): 22 s on 4 vCPUs (AMD EPYC).", "r²SCAN+SOC single point with density of states (12 atoms, 108 k-points, 864-point k-mesh for the density of states): 28 s on 16 vCPUs (AMD EPYC).", "Together these used 1.9 vCPU-hours."]}}